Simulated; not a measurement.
{"formula": "C16H14Cl2N2O2", "space_group": "P2_1/c", "property": "orbital make-up of the electronic states", "method": {"name": "r²SCAN+rVV10, with Löwdin's projections of the states", "program": "our DFT code", "known_error": "In our tests on 61 crystals, our DFT code and VASP agreed within 0.05 eV on a centre and 1 point on a share nine times in ten, but another choice of orbitals often changes a share by 10 to 60% of itself, and typically moves a centre by 0.1 eV, or by 0.3 for an early metal's d and 0.7 for a metal's p."}, "notes": ["Our DFT code projects the states on free atoms' orbitals, made orthogonal by Löwdin's method, and our own script averages over energy, so counts and shares are approximate.", "A shell's centre is the mean energy of the middle 80% of its filled states, over all its element's atoms, and its marks are the means around their 10% and 90% points. Its count includes its share of the bonds, so a formally empty shell has one too.", "Energies are from the valence-band top, and states are counted down to −12 eV. A shell may have gaps between its marks, so its centre is a mean and needn't be a level. Weight in a distant band can pull a mark far out, and the centre too.", "The shares of the highest filled and the lowest empty state are means over any states that are degenerate with them. Those within 0.3 eV can differ, since a flatter band nearby can outweigh that state.", "The rest of the states lies in shells that aren't named, such as most elements' outer s, or in no orbital, as between the atoms.", "The remaining notes are on the crystal's structure and ground state.", "In a crystal of molecules, the gap in r²SCAN+rVV10 was typically 35 to 45% narrower than by G₀W₀ in our tests."], "caution": "Some of these results are doubtful; see the notes after them.", "structure": {"cell": {"a": 4.805, "b": 10.75, "c": 13.965, "beta": 100.48}, "sites": [["C", "4e", 0.014, 0.0957, 0.2921], ["C", "4e", 0.028, 0.669, 0.4558], ["C", "4e", 0.0935, 0.0571, 0.0005], ["C", "4e", 0.1007, 0.1317, 0.6252], ["C", "4e", 0.1301, 0.5592, 0.9173], ["C", "4e", 0.1879, 0.053, 0.3761], ["C", "4e", 0.217, -0.0254, 0.7512], ["C", "4e", 0.2707, 0.0879, 0.7108], ["H", "4e", 0.057, 0.1836, 0.2601], ["H", "4e", 0.1122, 0.0826, 0.9258], ["H", "4e", 0.2592, 0.5917, 0.9841], ["H", "4e", 0.3087, 0.0385, 0.0381], ["H", "4e", 0.3547, 0.5576, 0.3164], ["H", "4e", 0.3666, 0.109, 0.4098], ["H", "4e", 0.3745, 0.2362, 0.0841], ["O", "4e", 0.2832, 0.6802, 0.4564], ["N", "4e", 0.1662, 0.2558, 0.0831], ["Cl", "4e", 0.4481, 0.6767, 0.7304]], "relaxed_in": "r²SCAN+rVV10", "starting_structure": "a measured one from the Crystallography Open Database"}, "values": {"filled_shells": {"C 2p": {"electrons_per_atom": 2.7, "centre_eV": -4.83, "lower_mark_eV": -9.1, "upper_mark_eV": -0.9}, "H 1s": {"electrons_per_atom": 0.7, "centre_eV": -5.73, "lower_mark_eV": -9.6, "upper_mark_eV": -3.1}, "O 2p": {"electrons_per_atom": 4.7, "centre_eV": -3.17, "lower_mark_eV": -6.9, "upper_mark_eV": -0.7}, "N 2p": {"electrons_per_atom": 3.7, "centre_eV": -5.73, "lower_mark_eV": -10.1, "upper_mark_eV": -0.7}, "Cl 3p": {"electrons_per_atom": 5.1, "centre_eV": -3.2, "lower_mark_eV": -6.5, "upper_mark_eV": -1.3}}, "shares_within_0.3_eV_of_the_valence_band_top_percent": {"C 2p": 61, "N 2p": 18, "Cl 3p": 11, "O 2p": 9, "H 1s": 1, "the rest": 1}, "shares_within_0.3_eV_of_the_conduction_band_bottom_percent": {"C 2p": 80, "O 2p": 7, "H 1s": 3, "Cl 3p": 1, "the rest": 8}, "shares_of_the_highest_filled_state_percent": {"C 2p": 60, "Cl 3p": 16, "N 2p": 16, "O 2p": 7, "the rest": 1}, "shares_of_the_lowest_empty_state_percent": {"C 2p": 81, "O 2p": 7, "H 1s": 4, "Cl 3p": 1, "the rest": 8}}, "ground_state": {"method": "r²SCAN+rVV10", "program": "our DFT code", "energy_above_hull_meV_per_atom": 248, "magnetic_order": "none"}, "notes_on_the_results": {"notes": ["What a shell has below the lowest energy that is counted, as in the 2s bands of N, O and F, is left out, so its count can be short. That limit may run through a band here, so the marks and centres of N 2p may depend on it.", "The remaining notes are on the crystal's structure and ground state.", "The crystal's relaxation moved far from the starting structure.", "Its volume ends 9% smaller and its cell's b ends 6% shorter than in the measured structure from which it began. The calculation leaves out thermal and zero-point expansion."]}, "run_times": {"this_property": ["Our DFT code, r²SCAN+rVV10 single point with density of states (72 atoms, 54 k-points, 288-point k-mesh for the density of states): 3.7 min on 16 vCPUs (Intel Xeon)."]}}